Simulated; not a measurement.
{"formula": "CsNaPaCl6", "space_group": "P-31c", "property": "relaxed structure and formation energy", "method": {"name": "r²SCAN+rVV10", "program": "dft", "known_error": "On compounds of Pa to Cm in our tests, with or without rVV10, it missed over 50 measured formation enthalpies by 0.07 to 0.08 eV per atom and 147 volumes by 2.2% on average. Its competing phases and elements may have used any of our builds. Put on one zero, their energies agreed within 0.13 meV per atom in nine of ten, but about one magnetic run in fifty ended in another state."}, "notes": ["A learned potential took the relaxation's first steps, and DFT finished it. No distortion of lower symmetry was looked for, except any that an order of spins or orbitals brings, so the crystal may be unstable against one.", "The values with spin–orbit coupling rest on a further run, with no atom moved and the spins started along c. All the others leave it out. With Pa to Cm we haven't tested the coupling's effect on the formation energy against measurement, and it can differ much between functionals and between programs.", "The hull is built from a list of measured and predicted phases of these elements, in the same method. Most of those were relaxed by a learned potential and then loosely by DFT, which in a few left the potential's cell as it was.", "In our tests the cohesive energies of Th to Cm missed by up to 1 eV per atom.", "The formation energy is relative to bcc Cs, bcc Na, tetragonal Pa and Cl₂ molecules.", "Our list of phases has no other structure of this formula, so none was compared.", "Few compounds of Pa have been made, so a missing competing phase is likelier than usual.", "A partly filled 5f shell has several states in r²SCAN, and a calculation can end in one that is up to 0.1 eV per atom above the lowest, with another gap and another ranking of the magnetic orders.", "The moments on protactinium are the spins alone, without the orbital moment, which opposes the spin and is usually as large or larger. The real moments on protactinium, and their order, may be quite different, or they may vanish.", "Protactinium has no stable isotope, so this crystal is radioactive.", "With spin–orbit coupling a gap in r²SCAN+rVV10 is usually too narrow, so it needn't be nearer the real one than the gap without.", "r²SCAN+rVV10 can choose the wrong magnetic order, or give one to a crystal that really has none."], "caution": "Some of these results are doubtful; see the notes after them.", "structure": {"cell": {"a": 7.071, "c": 15.026}, "sites": [["Cs", "2b", 0, 0, 0], ["Na", "2c", "1/3", "2/3", 0.25], ["Pa", "2d", "2/3", "1/3", 0.25], ["Cl", "12i", 0.0129, 0.3764, 0.648]], "relaxed_in": "r²SCAN+rVV10", "before_relaxation": {"source": "a calculated one from the Alexandria database", "space_group": "P-31c", "cell": {"a": 7.278, "c": 15.268}, "sites": [["Cs", "2b", 0, 0, 0], ["Na", "2c", "1/3", "2/3", 0.25], ["Pa", "2d", "2/3", "1/3", 0.25], ["Cl", "12i", 0.0211, 0.3821, 0.6497]]}}, "values": {"formation_energy_eV_per_atom": -2.293, "energy_above_hull_meV_per_atom": 40, "cohesive_energy_eV_per_atom": 4.14, "band_gap_eV": 1.36, "gap_is_direct": true, "least_direct_gap_eV": 1.36, "density_g_per_cm3": 3.06, "volume_Å3_per_atom": 36.15, "magnetic_order": "ferromagnetic", "kind_of_order_is_decided_in_this_method": false, "net_moment_μB_per_formula_unit": 1.0, "formation_energy_with_spin_orbit_eV_per_atom": -2.291, "band_gap_with_spin_orbit_eV": 1.08, "dimensions_of_bonding": 3, "is_polar": false, "nearest_neighbours_Å": {"Pa–Cl": 2.65, "Na–Cl": 2.77, "Cs–Cl": 3.43}, "neighbours": {"Cs": "6 Cl at 3.43 Å [CsCl₆ octahedron, angles 83 to 97°]", "Na": "6 Cl at 2.77 Å [NaCl₆ octahedron, angles 80 to 96°]", "Pa": "6 Cl at 2.65 Å [PaCl₆ octahedron, angles 85 to 96°]", "Cl": "1 Pa at 2.65 Å, 1 Na at 2.77 Å and 1 Cs at 3.43 Å"}, "lowest_mixture_of_other_formulas": [{"formula": "Cs2PaCl6", "space_group": "P-3m1", "share_of_atoms": 0.5, "formation_energy_eV_per_atom": -2.435, "structure_is_by_analogy": true}, {"formula": "Na2PaCl6", "space_group": "P4_2/mnm", "share_of_atoms": 0.5, "formation_energy_eV_per_atom": -2.232, "structure_is_from": "OQMD"}], "energy_above_that_mixture_meV_per_atom": 40}, "notes_on_the_results": {"notes": ["Through its 6 Cl, Na shares edges with 3 Pa. Through its 6 Cl, Pa shares edges with 3 Na. That count leaves out Cs.", "The magnetic order is undecided, since the lowest states are too close to rank with confidence. The spins lie 7.1 Å or more apart and hardly couple, so they would be paramagnetic at all but the lowest temperatures.", "The band gap is direct, at Γ. Both edges of the gap belong to the majority spin. r²SCAN puts the filled 5f levels of protactinium too high and the empty ones too low, so the real gap may be much wider than r²SCAN's, as it was by 1.5 to 2 eV in our tests of three dioxides."]}, "run_times": {"relaxation_and_ground_state": ["The learned potential PET-MAD, first guess at the structure, which DFT may not use (18 atoms): 14 s on 4 vCPUs (AMD EPYC).", "r²SCAN+rVV10 single point, 7 runs (spin-polarised): from 8 s (18 atoms, 32 k-points, light settings) to 35 s (36 atoms, 16 k-points, light settings) on 16 vCPUs, summing to 2.0 min.", "r²SCAN+rVV10 single point (18 atoms, 32 k-points, light settings): 35 s on 4 vCPUs (Intel Xeon).", "r²SCAN+rVV10 relaxation, 3 runs (18 atoms, spin-polarised): from 16 s (75 k-points, 2 steps) to 22 s (32 k-points, 6 steps) on 16 vCPUs (AMD EPYC), summing to 56 s.", "r²SCAN+rVV10 single point with band energies, 3 runs (18 atoms, spin-polarised): from 12 s (12 k-points, bands at 12 k-points) to 27 s (75 k-points, bands at 25 k-points) on 16 vCPUs, summing to 55 s.", "r²SCAN+rVV10+SOC single point with band energies, 2 runs (18 atoms, 12 k-points): 28 s (bands at 12 k-points) and 31 s (with a search for the band edges over many further k-points) on 16 vCPUs.", "Together these used 80 vCPU-minutes."]}}